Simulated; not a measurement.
{"formula": "Sr2ScWO6", "space_group": "P-1", "property": "effective masses", "method": {"name": "r²SCAN+U without spin–orbit coupling or phonons, as the bare bands' conductivity masses, averaged over each edge's carriers at 300 K", "program": "Our DFT code and BoltzTraP2 26.3.1"}, "notes": ["A carrier's mass is the harmonic mean over directions.", "The distance to the next band is the least at one k-point, among the states within 0.1 eV of the edge.", "Spin–orbit coupling on its heavy atoms can change the masses markedly.", "The moments are held in their order, which a real crystal may have lost at 300 K. Another order, even of nearly the same energy, can halve or double a heavy mass.", "Values are capped at 50 mₑ. A heavier mass is only rough, and the interpolation's noise can make it far too light.", "These masses can depend strongly on the U, and with the same U two codes differed by a quarter in one of our tests. Real carriers in such a crystal may hop as small polarons, which are left out.", "The remaining notes are on the crystal's structure and ground state.", "The crystal's structure is within 0.1 Å of space group C2/m.", "The gap in r²SCAN+U may be too narrow, but a U on Mo or W can also open a gap in a crystal that is really a metal.", "The magnetic orders were compared without spin–orbit coupling, which is strong on W, and can change which is lowest.", "r²SCAN+U can choose the wrong magnetic order, or give one to a crystal that really has none.", "A U can give moments to a compound with one d electron that really has none, as it does the metal SrVO₃, and VO₂, whose ions really pair.", "With a U, an order of the d orbitals can distort a crystal far more than it really does."], "caution": "Some of these results are doubtful; see the notes after them.", "values": {"electron_mass_mₑ": 0.85, "electron_masses_by_direction_mₑ": {"at 2° from b": 0.56, "along [111]": 0.58, "along [10−1]": "over 50"}, "electron_density_of_states_mass_mₑ": 1.9, "effective_density_of_conduction_states_at_300_K_per_cm3": 6.5e+19, "distance_to_the_next_conduction_band_of_its_spin_eV": 0.08, "hole_mass_mₑ": 5.5, "hole_masses_by_direction_mₑ": {"at 14° from the normal to the ac plane": 3.4, "at 14° from [10−1]": 4.2, "along [101]": "over 50"}, "hole_density_of_states_mass_mₑ": 11, "effective_density_of_valence_states_at_300_K_per_cm3": 9.2e+20, "distance_to_the_next_valence_band_of_its_spin_eV": 2.28}, "structure": {"cell": {"a": 5.655, "b": 5.661, "c": 5.661, "alpha": 119.35, "beta": 91.4, "gamma": 118.99}, "sites": [["Sr", "2i", 0.2424, 0.492, 0.7506], ["Sc", "1a", 0, 0, 0], ["W", "1f", 0.5, 0, 0.5], ["O", "2i", 0.2179, 0.9992, 0.7091], ["O", "2i", 0.2213, 0.5088, 0.22], ["O", "2i", 0.3267, 0.0613, 0.2598]], "relaxed_in": "r²SCAN+U (U = 3 eV on W)", "starting_structure": "a calculated one from the Open Quantum Materials Database"}, "ground_state": {"method": "r²SCAN+U", "program": "our DFT code", "energy_above_hull_meV_per_atom": 0, "magnetic_order": "antiferromagnetic"}, "repeats": [{"of": "a calculation of effective masses", "report": ["Carrier masses, on the structure that our DFT code relaxed, by BoltzTraP2 on VASP's bands in r²SCAN+U without spin–orbit coupling, whose gap is 0.94 eV. They are averaged over the carriers in all of a band edge's valleys at 300 K, with one relaxation time.", "Electrons: 0.54 mₑ at 10° from b, 0.56 at 9° from [111] and 43.7 along [10−1], with a harmonic mean of 0.82. Their density-of-states mass, with all bands and valleys, is 1.79 mₑ. At the edge's own wavevector, the next band of its spin lies 0.12 eV higher. Among the states within 0.1 eV of the edge, that vertical distance falls to about 0.04 eV.", "Holes: 3.40 mₑ at 11° from the normal to the ac plane, 4.29 at 11° from [10−1] and 90 along [101], with a harmonic mean of 5.58. Their density-of-states mass, with all bands and valleys, is 11.1 mₑ. At the edge's own wavevector, the next band of its spin lies 2.83 eV lower. Among the states within 0.1 eV of the edge, that vertical distance falls to about 2.50 eV.", "A mass over 50 mₑ is only rough, and the interpolation's noise can make it far too light.", "The magnetic cell is twice as large as the crystal's primitive cell. That folds the bands, so the next band can be the same one, brought from another wavevector.", "Each run chooses its own uniform k-mesh, which here has 216 points, so part of any difference from another run may be the mesh's.", "These masses can depend strongly on the U, and with the same U two codes differed by a quarter in one of our tests. Real carriers in such a crystal may hop as small polarons, which are left out.", "VASP can't search for the lowest filling of the d orbitals, so it was started from the one that our DFT code found, and kept that."], "run_times": {"this_calculation": ["Our DFT code, r²SCAN+U single point, 3 runs (20 atoms, spin-polarised): from 10 s (36 k-points) to 33 s (150 k-points) on 16 vCPUs (Intel Xeon), summing to 55 s.", "Our DFT code, r²SCAN+U single point (20 atoms, 24 k-points, spin-polarised, light settings): 16 s on 4 vCPUs (Intel Xeon).", "Our DFT code, r²SCAN+U search for the lowest filling of the orbitals, 2 runs (20 atoms, 12 k-points, spin-polarised, light settings): 16 to 79 s each on 4 vCPUs (Intel Xeon).", "BoltzTraP2, band interpolation and Boltzmann transport (20 atoms, 8 bands, 640 irreducible k-points): 6 s on 4 vCPUs (AMD EPYC)."]}}], "notes_on_the_results": {"notes": ["Electrons: 0.56 mₑ at 2° from b, 0.58 along [111] and over 94 along [10−1], with a harmonic mean of 0.85. Their density-of-states mass, with all bands and valleys, is 1.89 mₑ. At the edge's own wavevector, the next band of its spin lies 0.15 eV higher. Among the states within 0.1 eV of the edge, that vertical distance falls to about 0.08 eV.", "Holes: 3.35 mₑ at 14° from the normal to the ac plane, 4.25 at 14° from [10−1] and 78 along [101], with a harmonic mean of 5.48. Their density-of-states mass, with all bands and valleys, is 11.1 mₑ. At the edge's own wavevector, the next band of its spin lies 2.61 eV lower. Among the states within 0.1 eV of the edge, that vertical distance falls to about 2.28 eV.", "The magnetic cell is twice as large as the crystal's primitive cell. That folds the bands, so the next band can be the same one, brought from another wavevector.", "The remaining notes are on the crystal's structure and ground state.", "The crystal's relaxation began in space group Fm-3m with 10 atoms in the primitive cell, and didn't keep that symmetry.", "The lowest calculated mixture of competing phases rests on the fitted energy of W, with which that metal's compounds are usually off by 0.1 eV for each of its atoms, and seldom by over 0.3. Alloys and other metal-rich compounds of W are left out in r²SCAN+U, and one of them might lower the mixture."], "on_the_method": {"known_error": "We have no test on magnets or on bands as narrow as its holes', whose masses depend strongly on the functional and the U, and whose real carriers often hop as small polarons."}}, "run_times": {"this_property": ["Our DFT code, r²SCAN+U single point with band energies, 5 runs (20 atoms, 150 k-points, spin-polarised): from 46 s (bands at 110 k-points) to 1.9 min (bands at 320 k-points) on 16 vCPUs, summing to 7.2 min.", "BoltzTraP2, band interpolation and Boltzmann transport (20 atoms, 8 bands, 638 irreducible k-points): 8 s on 4 vCPUs (AMD EPYC).", "Together these used 1.9 vCPU-hours."]}}